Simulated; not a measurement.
{"formula": "C22H15NOS", "space_group": "P-1", "property": "spin–orbit splittings at the band edges", "method": {"name": "r²SCAN with spin–orbit coupling", "program": "dft", "known_error": "In our tests on 11 semiconductors with no atom heavier than tellurium, r²SCAN's split-off energies were typically 5% under the measured ones (in Carrier and Wei, arXiv:cond-mat/0403409), while its gaps are usually too narrow, and its spin splittings have had only one test against measurement (Sakano et al., arXiv:1205.3005)."}, "notes": ["The bands, and so the gap, were made self-consistent with spin–orbit coupling, with no atom moved.", "The crystal has an inversion, which with time reversal keeps every level twofold, so no band's spins are split.", "Coordinates of k are in the reciprocal axes of the conventional cell.", "The remaining notes are on the crystal's structure and ground state.", "In a crystal of molecules, the gap in r²SCAN+rVV10 was typically 35 to 45% narrower than by G₀W₀ in our tests."], "structure": {"cell": {"a": 9.442, "b": 9.218, "c": 10.624, "alpha": 102.78, "beta": 104.62, "gamma": 112.13}, "sites": [["C", "2i", 0.0098, 0.1248, 0.1979], ["C", "2i", 0.0027, 0.4197, 0.8174], ["C", "2i", 0.0319, 0.3703, 0.5927], ["C", "2i", 0.0399, 0.5792, 0.3175], ["C", "2i", 0.1215, 0.3682, 0.8618], ["C", "2i", 0.1506, 0.3188, 0.6363], ["C", "2i", 0.1963, 0.318, 0.7716], ["C", "2i", 0.2164, 0.8393, 0.0058], ["C", "2i", 0.2207, 0.823, 0.8726], ["C", "2i", 0.2962, 0.0184, 0.4437], ["C", "2i", 0.3002, 0.3169, 0.9887], ["C", "2i", 0.308, 0.0505, 0.5809], ["C", "2i", 0.3181, 0.2835, 0.8551], ["C", "2i", 0.3302, 0.8187, 0.1003], ["C", "2i", 0.337, 0.7835, 0.8365], ["C", "2i", 0.4048, 0.138, 0.4084], ["C", "2i", 0.4306, 0.2016, 0.6838], ["C", "2i", 0.4326, 0.2377, 0.8275], ["C", "2i", 0.449, 0.7595, 0.9317], ["C", "2i", 0.4504, 0.7793, 0.0686], ["C", "2i", 0.4578, 0.6805, 0.3514], ["C", "2i", 0.4726, 0.7115, 0.4895], ["H", "2i", 0.0064, 0.6306, 0.5127], ["H", "2i", 0.0531, 0.539, 0.1141], ["H", "2i", 0.0449, 0.9972, 0.8848], ["H", "2i", 0.0827, 0.1214, 0.2934], ["H", "2i", 0.0864, 0.2224, 0.1672], ["H", "2i", 0.1306, 0.5376, 0.3536], ["H", "2i", 0.1228, 0.8634, 0.0338], ["H", "2i", 0.2062, 0.2809, 0.5662], ["H", "2i", 0.2008, 0.9004, 0.3647], ["H", "2i", 0.221, 0.9597, 0.6087], ["H", "2i", 0.3269, 0.8307, 0.203], ["H", "2i", 0.3355, 0.7685, 0.7319], ["H", "2i", 0.3933, 0.1135, 0.3008], ["H", "2i", 0.3611, 0.5648, 0.2701], ["H", "2i", 0.3887, 0.618, 0.5175], ["O", "2i", 0.1154, 0.8401, 0.7719], ["N", "2i", 0.186, 0.3641, 0.9943], ["S", "2i", 0.4173, 0.2958, 0.1294]], "relaxed_in": "r²SCAN+rVV10", "starting_structure": "a measured one from the Crystallography Open Database"}, "values": {"r²SCAN_gap_without_the_coupling_eV": 2.08, "r²SCAN_gap_with_the_coupling_eV": 2.08, "valence_top_at": "zone-boundary point k = (0.5, 0, −0.5)", "conduction_bottom_at": "zone-boundary point k = (−0.5, 0.5, 0.5)", "valence_spin_splitting_meV": 0, "valence_spin_splitting_coefficient_α_eV_Å": 0, "conduction_spin_splitting_meV": 0, "conduction_spin_splitting_coefficient_α_eV_Å": 0}, "ground_state": {"method": "r²SCAN+rVV10", "program": "dft", "energy_above_hull_meV_per_atom": 206, "magnetic_order": "none"}, "notes_on_the_results": {"notes": ["Without the coupling, neither edge is a threefold level that lies clear of the other bands, so no split-off energy is given.", "The remaining notes are on the crystal's structure and ground state.", "Its volume ends 6% smaller than in the measured structure from which it began. The calculation leaves out thermal and zero-point expansion."]}, "run_times": {"this_property": ["r²SCAN single point, 2 runs (80 atoms): 7 s (18 k-points) and 27 s (60 k-points) on 16 vCPUs.", "r²SCAN single point with band energies, 3 runs (80 atoms, 18 k-points): from 23 s (bands at 31 k-points) to 39 s (bands at 70 k-points) on 16 vCPUs (Intel Xeon), summing to 89 s.", "r²SCAN+SOC single point with band energies (80 atoms, 18 k-points, with a search for the band edges over many further k-points): 1.8 min on 16 vCPUs (Intel Xeon).", "Together these used 61 vCPU-minutes."]}}